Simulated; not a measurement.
{"formula": "CsPt(PO4)2", "space_group": "R-3", "property": "orbital make-up of the electronic states", "method": {"name": "r²SCAN, with Löwdin's projections of the states", "program": "our DFT code", "known_error": "In our tests on 61 crystals, our DFT code and VASP agreed within 0.05 eV on a centre and 1 point on a share nine times in ten, but another choice of orbitals often changes a share by 10 to 60% of itself, and typically moves a centre by 0.1 eV, or by 0.3 for an early metal's d and 0.7 for a metal's p."}, "notes": ["Our DFT code projects the states on free atoms' orbitals, made orthogonal by Löwdin's method, and our own script averages over energy, so counts and shares are approximate.", "A shell's centre is the mean energy of the middle 80% of its filled states, over all its element's atoms, and its marks are the means around their 10% and 90% points. Its count includes its share of the bonds, so a formally empty shell has one too.", "What a shell has below the lowest energy that is counted, as in the 2s bands of N, O and F, is left out, so its count can be short.", "Energies are from the Fermi level, and states are counted down to −12 eV, or −17 for Cs 5p. A shell may have gaps between its marks, so its centre is a mean and needn't be a level. Weight in a distant band can pull a mark far out, and the centre too.", "Densities of states are of both spins, and are converged to about 5%, except beside narrow peaks and in dips. Those at the Fermi level are averaged over about 0.1 eV, so beside a steep edge they take in its tail.", "The empty d shell of Cs isn't projected on, though those of Ca, Sr and Ba are. So the other atoms' figures take in part of that weight, and can read up to about a fifth higher than they would beside one of those three.", "The rest of the states lies in shells that aren't named, such as most elements' outer s, or in no orbital, as between the atoms. Most metals' empty p shells aren't projected on, so their neighbours' counts and shares take in part of that weight.", "These states are calculated without spin–orbit coupling, which would split Cs 5p and Pt 5d.", "The remaining notes are on the crystal's structure and ground state.", "Without a U, r²SCAN can turn an insulating oxide or halide with moments into a metal.", "r²SCAN can give a metal moments that are too large, or that the real one lacks, and can choose the wrong order."], "caution": "The crystal's structure or ground state is in some doubt; see the notes after the results.", "values": {"filled_shells": {"Cs 5p": {"electrons_per_atom": 6.0, "centre_eV": -5.58, "lower_mark_eV": -5.9, "upper_mark_eV": -4.5}, "Pt 5d": {"electrons_per_atom": 7.4, "centre_eV": -4.23, "lower_mark_eV": -8.3, "upper_mark_eV": -0.6}, "P 3p": {"electrons_per_atom": 1.1, "centre_eV": -5.22, "lower_mark_eV": -8.1, "upper_mark_eV": -2.0}, "O 2p": {"electrons_per_atom": 4.9, "centre_eV": -3.2, "lower_mark_eV": -7.4, "upper_mark_eV": -0.6}}, "states_at_the_fermi_level_per_eV_per_atom": null, "mean_states_per_eV_per_atom_in_ranges_from_the_fermi_level": {"−1.5 to 0 eV": 0.65, "−0.3 to 0 eV": 0.66, "0 to 0.3 eV": 0.11, "0 to 1.5 eV": 0.057}, "shares_at_the_fermi_level_percent": {"O 2p": 75, "Pt 5d": 22, "the rest": 3}, "states_at_the_fermi_level_per_eV_per_atom_of_its_element": null}, "structure": {"cell": {"a": 4.789, "c": 27.571}, "sites": [["Cs", "3a", 0, 0, 0], ["Pt", "3b", 0, 0, 0.5], ["P", "6c", 0, 0, 0.2276], ["O", "6c", 0, 0, 0.2818], ["O", "18f", 0.017, 0.3712, 0.8751]], "relaxed_in": "r²SCAN", "starting_structure": "a calculated one from the Alexandria database"}, "ground_state": {"method": "r²SCAN", "program": "our DFT code", "energy_above_hull_meV_per_atom": 59, "magnetic_order": "ferromagnetic", "kind_of_order_is_decided_in_this_method": false}, "notes_on_the_results": {"notes": ["No value is given for the states at the Fermi level, since the states vary too steeply with energy there for an average to describe them.", "Within 1.5 eV of the Fermi level the density of states, per eV and atom and averaged over about 0.1 eV, is highest (0.79) at −0.85 eV. Within 1.5 eV of the Fermi level it is lowest (0.000) at the upper end of that range.", "The remaining notes are on the crystal's structure and ground state.", "The magnetic order is undecided, since the lowest states are too close to rank with confidence.", "The Pt ions lie on a symmetry axis and, by a rough count from the net moment, may have their d level partly filled. Uniform strains that split it led to no clearly lower state, but no run started from a Jahn–Teller distortion that alternates from ion to ion. So r²SCAN could have missed a gap that needs such a distortion, or an order of the orbitals or charges.", "The ground state's Fermi level lies about 0.4 eV below a gap of about 2.4 eV, with 1 hole between them for every 12 atoms.", "Spin–orbit coupling takes the ground state's largest spin moment from 0.23 to 0.15 μB."]}, "run_times": {"this_property": ["Our DFT code, r²SCAN single point with density of states (12 atoms, 9×9×9 k-mesh, 16×16×16 k-mesh for the density of states, spin-polarised): 2.3 min on 16 vCPUs (Intel Xeon)."]}}